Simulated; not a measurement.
{"material": "amorphous Ge₄₅Si₁₂Se₂₅Te₁₈", "family": "infrared chalcogenide glasses", "design": {"base": "Ge", "second": "Se", "second_percent": 25, "third": "Si", "third_percent": 12, "fourth": "Te", "fourth_percent": 18}, "nominal_atomic_percent": {"Ge": 45.0, "Se": 25.0, "Si": 12.0, "Te": 18.0}, "method": "One cell of this glass, which learned potentials quenched from the melt and DFT then relaxed. One cell's values scatter about the glass's. The melts were cooled under a load, which was chosen to bring six trial glasses near their measured densities. So fast a quench leaves more disorder than a real glass has, and the composition may really crystallise or unmix. VASP then calculated the cells in r²SCAN+rVV10 at one k-point, without spin. A cell counts as relaxed if no force is over 0.15 eV/Å. A learned potential proposes how the ions follow a strain or a field, and directions in which it slides are pinned. That can leave one cell's modulus a fifth too high. The moduli are Voigt's averages, an upper bound. Neighbours are counted within 0.4 Å of the sum of their covalent radii but not across four-membered rings, and their means are over the atoms. The mean bond length averages each kind of bond's median. The formation energy is from the elements' crystals and molecules, whose runs had their own cutoff and k-meshes, with no correction. The electrons' responses are plain r²SCAN's. The spectrum is of independent electrons on a finer mesh, with the empty bands raised by HSE06's shift. Tauc's line is fitted where α is 100,000 to 400,000 per cm. The index is at 1550 nm, from that spectrum alone. The index leaves out the defects' absorption, below the Tauc gap or under 0.25 eV in r²SCAN. A nearly gapless cell's index can be a fifth from the others'.", "check_against_measurements": {"summary": "Against measurements on chalcogenide films and glasses, this method's mean error, and its root-mean-square error in a change, were: density 3% low and 4% (32 cases, and 1 with no value); Young's modulus 14% low and 20% (32 cases); index 7% high and 11% (18 cases); dielectric constant κ 4% high and 24% (8 cases, and 2 with no value); Tauc gap 22% low and 29% (27 cases). Over amorphous materials of all sorts, they were 1% high and 2% for 50 bond lengths, and 1% high and 13% for 53 coordination numbers. Between like materials the Tauc gap did no better than predicting no change. There were too few cases to judge dielectric constant κ. No formation energy or thermal conductivity was compared.", "properties": {"density": {"bar": "met", "least_change_taken_as_resolved": "10%"}, "Young's modulus": {"bar": "missed, with an error in a change of 20%, against a bar of 13% and 44% for predicting no change", "least_change_taken_as_resolved": "22%"}, "refractive index": {"bar": "missed, with an error in a change of 11%, against a bar of 3.5% and 22% for predicting no change", "least_change_taken_as_resolved": "13%"}, "mean bond length": {"bar": "missed, with an error in a change of 2.7% among films, against a bar of 2% and 22% for predicting no change", "least_change_taken_as_resolved": "4%"}, "mean coordination number": {"bar": "missed, with an error in a change of 13% (15% among films), against a bar of 10% and 69% for predicting no change", "least_change_taken_as_resolved": "17%"}}, "failed": {"Tauc gap, between like materials": "an error in a change of 29%, against a bar of 9% and 24% for predicting no change"}}, "atoms_in_the_cell": {"Ge": 45, "Se": 25, "Si": 12, "Te": 18}, "density_g_per_cm3": 4.806, "youngs_modulus_gpa": 41.282, "mean_coordination": 3.1, "mean_bond_length_angstrom": 2.492, "formation_energy_ev_per_atom": -0.029, "static_dielectric_constant": 18.927, "refractive_index": 4.061, "tauc_gap_ev": 0.616, "bulk_modulus_gpa": 28.593, "shear_modulus_gpa": 16.39, "electronic_dielectric_constant": 12.998, "hse06_gap_between_levels_at_gamma_ev": 0.72, "failures": [], "structure_from_the_learned_potential": {"cubic_cell_side_angstrom": 14.009, "positions_angstrom": {"Ge": [[7.168, 3.924, 4.689], [7.262, 9.078, 9.355], [13.294, 6.674, 5.411], [10.593, 9.626, 4.034], [5.096, 3.73, 11.03], [12.147, 11.363, 4.908], [12.296, 11.697, 13.059], [12.282, 2.911, 3.915], [13.651, 7.415, 0.181], [5.337, 10.662, 5.002], [6.414, 6.893, 8.703], [9.457, 8.191, 5.729], [11.252, 13.875, 12.234], [7.162, 10.327, 13.549], [5.658, 9.312, 1.224], [5.507, 7.102, 6.439], [10.403, 11.001, 8.598], [13.727, 0.723, 4.497], [0.73, 0.636, 0.658], [10.277, 8.651, 12.199], [3.867, 10.97, 1.46], [4.16, 9.223, 6.626], [0.626, 4.844, 6.446], [0.328, 7.802, 7.494], [1.773, 13.696, 6.671], [9.523, 13.458, 13.994], [12.964, 5.224, 3.295], [10.985, 9.932, 0.253], [6.698, 9.423, 3.432], [6.52, 13.172, 8.372], [7.787, 8.664, 11.822], [10.963, 6.229, 6.04], [2.765, 4.98, 3.076], [8.657, 10.9, 3.163], [1.7, 9.727, 6.878], [0.075, 8.352, 3.674], [5.149, 4.691, 1.176], [10.008, 0.908, 8.516], [0.489, 12.223, 0.06], [7.296, 7.486, 4.728], [8.602, 9.873, 7.39], [7.125, 11.68, 6.382], [12.103, 3.872, 9.45], [2.475, 1.454, 13.12], [6.034, 3.414, 8.308]], "Se": [[7.573, 0.781, 13.488], [0.562, 10.488, 4.816], [4.621, 7.477, 0.072], [13.276, 10.638, 11.131], [0.041, 0.523, 10.334], [1.18, 7.449, 12.247], [7.849, 5.028, 8.683], [7.302, 5.8, 3.072], [13.255, 2.775, 7.524], [12.515, 12.934, 3.148], [13.943, 4.31, 10.873], [4.243, 0.492, 0.352], [11.041, 6.523, 2.463], [2.243, 12.088, 12.134], [1.469, 1.163, 2.798], [5.592, 1.174, 10.845], [1.865, 6.064, 8.07], [9.52, 3.764, 1.049], [4.243, 0.204, 7.394], [5.865, 11.842, 12.209], [11.159, 6.075, 8.586], [9.706, 0.523, 2.324], [2.637, 2.89, 9.144], [8.382, 12.755, 4.632], [1.68, 3.483, 4.876]], "Si": [[11.519, 9.528, 10.224], [11.939, 8.649, 2.251], [12.711, 7.711, 9.286], [6.103, 6.939, 12.353], [11.116, 2.341, 1.881], [4.123, 12.401, 13.555], [3.812, 0.946, 9.507], [13.482, 6.515, 11.145], [2.198, 0.204, 11.067], [0.981, 1.423, 8.399], [9.028, 11.239, 0.794], [8.129, 1.962, 1.323]], "Te": [[11.415, 6.292, 12.666], [7.681, 1.439, 7.201], [1.438, 11.693, 8.463], [7.04, 4.63, 12.839], [11.861, 12.651, 7.13], [2.661, 7.553, 3.789], [12.555, 1.832, 13.829], [4.77, 4.676, 5.945], [9.116, 12.764, 10.074], [1.434, 10.068, 1.187], [4.96, 10.345, 8.957], [10.279, 3.718, 5.48], [0.586, 5.021, 1.276], [10.131, 2.704, 10.575], [3.106, 3.948, 13.036], [6.049, 2.326, 2.687], [4.432, 6.739, 10.455], [4.054, 12.427, 3.593]]}}, "structure_relaxed_by_dft": {"cubic_cell_side_angstrom": 13.962, "positions_angstrom": {"Ge": [[7.13, 3.909, 4.738], [7.15, 9.041, 9.336], [13.38, 6.754, 5.79], [10.532, 9.64, 4.111], [5.22, 3.723, 10.917], [12.167, 11.306, 4.954], [12.327, 11.671, 13.043], [12.381, 3.105, 3.931], [13.766, 7.238, 0.185], [5.255, 10.618, 5.051], [6.364, 6.846, 8.655], [9.418, 8.101, 5.75], [11.206, 13.791, 12.245], [7.171, 10.286, 13.519], [5.683, 9.271, 1.247], [5.414, 7.057, 6.41], [10.318, 10.933, 8.603], [13.644, 0.71, 4.413], [0.753, 0.664, 0.594], [10.291, 8.623, 12.19], [3.881, 10.926, 1.435], [4.012, 9.143, 6.616], [0.801, 4.809, 6.563], [0.37, 7.895, 7.688], [1.72, 13.794, 6.602], [9.532, 13.447, 0.109], [12.936, 5.387, 2.966], [10.997, 9.912, 0.279], [6.652, 9.404, 3.479], [6.597, 13.192, 8.342], [7.79, 8.643, 11.779], [11.02, 6.235, 6.121], [2.716, 5.055, 2.684], [8.607, 10.884, 3.21], [1.572, 9.798, 6.759], [13.806, 7.778, 3.648], [5.128, 4.692, 1.332], [10.049, 0.78, 8.777], [0.576, 12.182, 0.045], [7.245, 7.44, 4.749], [8.529, 9.796, 7.391], [7.082, 11.616, 6.391], [11.99, 3.765, 9.433], [2.518, 1.486, 12.996], [6.057, 3.339, 8.236]], "Se": [[7.592, 0.824, 13.474], [0.516, 10.444, 4.676], [4.738, 7.336, 0.139], [13.251, 10.647, 11.045], [0.04, 0.425, 10.403], [1.224, 7.448, 12.125], [7.831, 5.009, 8.571], [7.179, 5.763, 3.068], [12.799, 2.375, 7.608], [12.46, 12.839, 3.109], [13.933, 4.301, 10.679], [4.24, 0.498, 0.356], [10.821, 6.553, 2.318], [2.307, 12.015, 12.041], [1.473, 1.184, 2.749], [5.524, 1.111, 10.731], [2.209, 6.381, 7.901], [9.433, 3.815, 1.101], [4.236, 0.244, 7.242], [5.92, 11.838, 12.161], [11.041, 6.072, 8.667], [9.711, 0.606, 2.386], [2.49, 2.88, 9.009], [8.285, 12.753, 4.648], [1.695, 3.803, 4.532]], "Si": [[11.488, 9.504, 10.216], [11.79, 8.629, 2.325], [12.636, 7.666, 9.338], [6.195, 6.85, 12.328], [11.106, 2.47, 1.937], [4.152, 12.365, 13.487], [3.752, 0.963, 9.341], [13.437, 6.465, 11.137], [2.236, 0.175, 10.985], [0.786, 1.387, 8.401], [9.008, 11.2, 0.85], [8.074, 1.993, 1.385]], "Te": [[11.402, 6.243, 12.694], [7.9, 1.422, 7.22], [1.456, 11.765, 8.35], [7.198, 4.582, 12.663], [11.747, 12.658, 7.169], [2.485, 7.593, 3.396], [12.459, 1.837, 13.772], [4.661, 4.617, 5.945], [8.949, 12.559, 10.17], [1.476, 10.012, 1.14], [4.772, 10.267, 8.994], [10.264, 3.818, 5.45], [0.564, 4.686, 0.96], [10.016, 2.75, 10.7], [3.205, 3.967, 12.87], [6.023, 2.227, 2.808], [4.457, 6.662, 10.479], [4.036, 12.391, 3.58]]}}, "run_times": ["melt and quench on a learned NEP in LAMMPS, and an anneal on PET-MAD-S 1.6, 6 runs (100 atoms): 775 to 858 s each on 4 vCPUs (Intel Xeon).", "r²SCAN+rVV10 relaxation in VASP, 6 runs (100 atoms): 624 to 1,291 s each on 16 vCPUs (AMD EPYC, Intel Xeon).", "r²SCAN response to a field in VASP, 4 runs (100 atoms): 1,517 to 2,953 s each on 16 vCPUs (AMD EPYC, Intel Xeon).", "r²SCAN+rVV10 force constants in VASP, 4 runs (100 atoms): 458 to 682 s each on 16 vCPUs (AMD EPYC, Intel Xeon).", "r²SCAN+rVV10 elastic constants in VASP, 6 runs (100 atoms): 732 to 1,248 s each on 16 vCPUs (AMD EPYC, Intel Xeon).", "HSE06 levels in VASP, 4 runs (100 atoms): 120 to 216 s each on 16 vCPUs (AMD EPYC, Intel Xeon).", "r²SCAN optical spectrum in VASP, 4 runs (100 atoms): 433 to 764 s each on 16 vCPUs (AMD EPYC)."]}